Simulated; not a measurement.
{"formula": "C12H8Ag2N4", "space_group": "C2/c", "property": "surface energy and band edges", "of": {"face": "(1 0 0)", "terminations": ["N, with H at 0.09 Å beneath it as cut", "Ag, with N at 0.51 Å beneath it as cut"]}, "method": {"name": "r²SCAN+rVV10 on a slab", "program": "dft"}, "notes": ["The cut breaks 2.0 Ag–N (2.08 Å) bonds per nm², for the two new faces together.", "The slab's two sides differ, so its energy and stress are their means, and any pair of numbers is in the order of the terminations.", "The slab is bare and stoichiometric. A learned potential (PET-OMat) chose its cut.", "The remaining notes are on the crystal's structure and ground state.", "The gap in r²SCAN+rVV10 is typically 20 to 30% too narrow, by our tests."], "caution": "Some of these results are doubtful; see the notes after them.", "values": {"mean_surface_energy_J_per_m2": null, "ionisation_energy_eV": null, "electron_affinity_eV": null}, "structure": {"cell": {"a": 12.38, "b": 8.219, "c": 11.965, "beta": 121.07}, "sites": [["Ag", "4c", 0.25, 0.25, 0], ["Ag", "4e", 0, 0.6059, 0.25], ["C", "8f", 0.0208, 0.09, 0.4154], ["C", "8f", 0.036, 0.0613, 0.6222], ["C", "8f", 0.0579, 0.1553, 0.5382], ["C", "8f", 0.1142, 0.3162, 0.5733], ["C", "8f", 0.1642, 0.4446, 0.1625], ["C", "8f", 0.1715, 0.4042, 0.5197], ["N", "8f", 0.1114, 0.4146, 0.6655], ["N", "8f", 0.2022, 0.445, 0.0762], ["H", "8f", 0.0354, 0.1613, 0.3481], ["H", "8f", 0.0688, 0.1045, 0.7202], ["H", "8f", 0.1746, 0.3406, 0.2225], ["H", "8f", 0.1938, 0.3688, 0.4471]], "relaxed_in": "r²SCAN+rVV10", "starting_structure": "a measured one from the Crystallography Open Database", "slab": {"atoms": 208, "thickness_A": 21.2, "surface_cell": {"a": 8.22, "b": 11.96, "gamma": 90.0}}}, "ground_state": {"method": "r²SCAN+rVV10", "program": "dft", "energy_above_hull_meV_per_atom": 222, "magnetic_order": "none"}, "notes_on_the_results": {"notes": ["As cut, the slab has an electric field inside, from a polar cut or from charge that passes between its sides, and it wasn't relaxed. Another termination of this face needn't have one. Such a field tilts a slab's levels, and makes its energy depend on its thickness. So its figures are unreliable, and none is given as a value."], "on_the_method": {"known_error": "None applies, since it gives no value."}}, "run_times": {"this_property": ["The learned potential PET-OMat, first guess at the structure, which DFT may not use (52 atoms): 20 s on 4 vCPUs (AMD EPYC).", "The learned potential PET-OMat, screening and relaxations of candidate slabs, 7 runs: from 8 s (at most 128 atoms) to 7.3 min (at most 200 atoms, 5 faces) on 16 vCPUs, summing to 32 min.", "r²SCAN+rVV10 single point, 23 runs: from 6 s (52 atoms, 24 k-points) to 8.4 min (260 atoms, 28 k-points, cell with vacuum) on 16 vCPUs, summing to 44 min.", "r²SCAN+rVV10 relaxation in a fixed cell, 2 runs (4 k-points, cell with vacuum): 1.9 min (208 atoms, 13 steps) and 2.3 min (156 atoms, 16 steps) on 16 vCPUs (AMD EPYC).", "r²SCAN+rVV10 single point with band energies, 3 runs: from 6 s (52 atoms, 18 k-points, bands at 1 k-point) to 1.8 min (208 atoms, 6 k-points, bands at 17 k-points, cell with vacuum) on 16 vCPUs, summing to 2.0 min.", "HSE06 single point with band energies (52 atoms, 18 k-points, bands at 3 k-points): 34 s on 16 vCPUs (AMD EPYC).", "HSE06 single point (156 atoms, 4 k-points, cell with vacuum): 5.3 min on 16 vCPUs (Intel Xeon).", "Together these used 23 vCPU-hours.", "These runs were for 6 cuts of its faces together."]}}